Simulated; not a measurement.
{"formula": "Ba8SrSb6", "space_group": "R-3", "property": "electronic permittivity and Born charges", "method": {"name": "HSE06 perturbation theory, with the ions held, on the structure from r²SCAN+rVV10", "program": "dft", "known_error": "In our tests of HSE06 on 19 crystals without moments, the electronic permittivity was typically 2% from the measured one, and at worst 35% too low."}, "notes": ["The structure's stability wasn't tested in HSE06.", "The values leave out spin–orbit coupling."], "caution": "Some of these results are doubtful; see the notes after them.", "values": {"electronic_permittivity": null, "refractive_index": null, "principal_refractive_indices": null, "birefringence": null, "reflectance_below_the_gap": null, "electronic_polarisability_Å3_per_formula_unit": null, "electronic_permittivity_tensor": null, "born_charges_e": null}, "structure": {"cell": {"a": 10.132, "c": 21.972}, "sites": [["Ba", "6c", 0, 0, 0.3337], ["Ba", "18f", 0.0012, 0.3323, 0.2324], ["Sr", "3a", 0, 0, 0], ["Sb", "18f", 0.0009, 0.3292, 0.0699]], "relaxed_in": "r²SCAN+rVV10", "starting_structure": "a calculated one from the Alexandria database"}, "ground_state": {"method": "r²SCAN+rVV10", "program": "dft", "energy_above_hull_meV_per_atom": 35, "magnetic_order": "none"}, "notes_on_the_results": {"notes": ["Those differ slightly, which adds to the error of any difference between the runs, and can by itself fail a check.", "The numbers that follow are only as calculated, and are too unsure to count as results. The response to a field didn't converge with the k-points of our usual mesh, and no finer one was run.", "Electronic permittivity ε∞, with the ions held: 8.14 in the plane of a and b and 7.54 along c, with a mean of 7.94. Well below the gap and above the vibrations, the mean gives a refractive index of 2.817, and the birefringence is 0.107, with the lower index for a field along c.", "Born charges in e, as means over directions: Ba1 +2.63 (principal values +1.37, +3.27 and +3.27), Ba2 +2.12 (principal values +1.90, +1.93 and +2.52), Sr +2.36 (principal values +1.20, +2.95 and +2.95), Sb −3.39.", "Where the gap without exact exchange is narrow or closed, as it is here, HSE06's electronic permittivity can be far off.", "The remaining notes are on the crystal's structure and ground state.", "In r²SCAN+rVV10, a gap as narrow as this crystal's is often half the real one, or less."]}, "run_times": {"this_property": ["HSE06 single point (15 atoms, 16 k-points): 39 s on 16 vCPUs (Intel Xeon).", "HSE06 DFPT permittivity and Born charges with their ground state (15 atoms, 16 k-points): 22 min on 32 vCPUs (Intel Xeon).", "r²SCAN DFPT permittivity and Born charges with their ground state (15 atoms, 16 k-points): 3.5 min on 16 vCPUs (Intel Xeon).", "r²SCAN DFPT permittivity and Born charges with their ground state (15 atoms, 4×4×4 k-mesh, further k-points of its own for the field's response): 93 s on 16 vCPUs (AMD EPYC).", "Together these used 13 vCPU-hours."]}}